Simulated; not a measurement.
{"formula": "MnPd14Ga", "space_group": "P4/mmm", "property": "electric field gradients and quadrupole couplings", "method": {"name": "r²SCAN", "program": "our DFT code", "known_error": "In our tests on 74 crystals, none a known magnet or with a U, 83 quadrupole couplings lay typically 10% from the measured ones, but small ones can be far off, and in four salts with nearly degenerate d orbitals Fe's Mössbauer splittings were mostly 1.6 to 3 times too large."}, "notes": ["The gradients are for atoms at rest. Vzz is the tensor's principal value of largest size. A coupling is the size of eQVzz/h, for the isotope's tabulated quadrupole moment Q (Stone, IAEA, INDC(NDS)-0833, 2021). A site's number counts its element's sites in the structure's order.", "The gradients are those of the magnetic state, whose order, uneven filling of the orbitals or slight distortion can give a site a gradient or an asymmetry that the structure's symmetry forbids. Where it makes a site's atoms differ, the largest is given. An NQR line leaves out the hyperfine field of that order, which would split it.", "The remaining notes are on the crystal's structure and ground state.", "r²SCAN can give a metal moments that are too large, or that the real one lacks, and can choose the wrong order."], "caution": "Some of these results are doubtful; see the notes after them.", "structure": {"cell": {"a": 5.533, "c": 7.752}, "sites": [["Mn", "1a", 0, 0, 0], ["Pd", "1b", 0, 0, 0.5], ["Pd", "1d", 0.5, 0.5, 0.5], ["Pd", "2e", 0, 0.5, 0.5], ["Pd", "2f", 0, 0.5, 0], ["Pd", "8r", 0.251, 0.251, 0.2443], ["Ga", "1c", 0.5, 0.5, 0]], "relaxed_in": "r²SCAN", "starting_structure": "a calculated one from the Alexandria database"}, "values": {"sites": {"Mn": {"Vzz_1e21_V_per_m2": -0.39, "asymmetry": 0.0, "isotope": "55Mn", "quadrupole_coupling_size_MHz": 3.13, "highest_NQR_line_MHz": 0.939}, "Pd1": {"Vzz_1e21_V_per_m2": -2.95, "asymmetry": 0.0, "isotope": "105Pd", "quadrupole_coupling_size_MHz": 47.1, "highest_NQR_line_MHz": 14.1}, "Pd2": {"Vzz_1e21_V_per_m2": -3.97, "asymmetry": 0.0, "isotope": "105Pd", "quadrupole_coupling_size_MHz": 63.3, "highest_NQR_line_MHz": 19.0}, "Pd3": {"Vzz_1e21_V_per_m2": null}, "Pd4": {"Vzz_1e21_V_per_m2": -2.03, "asymmetry": 0.31, "isotope": "105Pd", "quadrupole_coupling_size_MHz": 32.4, "highest_NQR_line_MHz": 9.53}, "Pd5": {"Vzz_1e21_V_per_m2": 1.01, "asymmetry": 0.4, "isotope": "105Pd", "quadrupole_coupling_size_MHz": 16.2, "highest_NQR_line_MHz": 4.71}, "Ga": {"Vzz_1e21_V_per_m2": -1.09, "asymmetry": 0.0, "Vzz_axis": "along c", "isotope": "69Ga", "quadrupole_coupling_size_MHz": 4.5, "highest_NQR_line_MHz": 2.25}}}, "ground_state": {"method": "r²SCAN", "program": "our DFT code", "energy_above_hull_meV_per_atom": 12, "magnetic_order": "antiferromagnetic"}, "notes_on_the_results": {"notes": ["In 10²¹ V/m², Vzz comes out as −0.25 (asymmetry 0.13) at Pd3. That isn't given as a value, since it changes much with the k-points.", "By Löwdin's projections, Ga's p orbital along the axis of Vzz holds 0.73 electrons, and the two across it 0.72 each on average. These counts move charge from anions to cations, so they compare only between sites with like neighbours, and to about 0.03 electron. In our tests an imbalance of under 0.2 electron followed the gradient poorly.", "The gradient at Pd1, Pd2, Pd4 and Pd5 is what is left of large parts that cancel. In our repeats of gradients over 0.3 × 10²¹ V/m² that passed our other checks, our DFT code's and VASP's sizes differed by over a quarter at 3 of 36 sites of Pd and 12 of 55 of Pt.", "At Mn, Pd1, Pd2, Pd4 and Pd5, a coarser mesh of k-points may change the gradient by up to a quarter, or by 0.04 × 10²¹ V/m² where it is small."]}, "run_times": {"this_property": ["Our DFT code, r²SCAN single point with electric field gradients, 2 runs (32 atoms, spin-polarised): 59 s (128 k-points) and 88 s (256 k-points) on 16 vCPUs (AMD EPYC).", "Our DFT code, r²SCAN single point (32 atoms, 324 k-points, spin-polarised): 1.8 min on 16 vCPUs (AMD EPYC).", "Together these used 69 vCPU-minutes."]}}